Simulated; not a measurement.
{"formula": "AuInS2", "space_group": "P2/c", "property": "refractive index and optical absorption", "method": {"name": "r²SCAN by independent particles, moved to HSE06's gap, without excitons, local fields, phonons or spin–orbit coupling", "program": "dft", "known_error": "In our tests on 54 crystals with direct gaps over 1.2 eV, it missed the refractive index measured below the gap by 3% on average, while Abbe numbers were about a quarter too high, and absorption near the edge was often only half the measured."}, "notes": ["If p, d or f levels of Au form a band edge, spin–orbit coupling mixes them, which can brighten a weak or forbidden transition, though not one that parity forbids, and can shrink the spread between polarisations.", "The onsets share the error of HSE06's gap. In our tests on 150 semiconductors to which it gave 1 to 4 eV, HSE06 missed the measured gap by 0.3 eV on average, and was up to about 1 eV too narrow in ionic ones.", "Coordinates of k are in the reciprocal axes of the conventional cell.", "The remaining notes are on the crystal's structure and ground state.", "With spin–orbit coupling a gap in r²SCAN is usually too narrow, so it needn't be nearer the real one than the gap without."], "caution": "Some of these results are doubtful; see the notes after them.", "structure": {"cell": {"a": 6.984, "b": 3.929, "c": 6.62, "beta": 95.18}, "sites": [["Au", "2a", 0, 0, 0], ["In", "2f", 0.5, 0.2135, 0.25], ["S", "4g", 0.2978, 0.2569, 0.5556]], "relaxed_in": "r²SCAN", "starting_structure": "a calculated one from the Alexandria database"}, "values": {"refractive_index_at_long_wavelengths": 2.74, "electronic_permittivity": 7.5, "refractive_index_at_589_nm": 3.05, "refractive_index_at_589_nm_by_polarisation": {"along b": 2.85, "at 16° from c": 3.06, "at 11° from a": 3.22}, "birefringence_at_long_wavelengths": 0.304, "birefringence_at_589_nm": 0.37, "abbe_number": null, "onset_of_direct_absorption_at_1_per_μm_eV": 2.04, "onset_above_band_gap_eV": 0.54, "onset_of_direct_absorption_at_10_per_μm_eV": 2.85, "direct_absorption_at_589_nm_per_μm": 1.4, "efficiency_of_an_ideal_solar_cell_0.5_μm_thick_by_direct_absorption_percent": 14.8}, "ground_state": {"method": "r²SCAN", "program": "dft", "energy_above_hull_meV_per_atom": 30, "magnetic_order": "none"}, "notes_on_the_results": {"notes": ["Every transition is moved up by 0.53 eV, which makes the least direct gap 1.88 eV, as in HSE06. The band gap in HSE06 is 1.49 eV, and without phonons nothing is absorbed between the two.", "The transition across r²SCAN's least direct gap, at a point near k = (0, 0.03, 0), is weak: its Kane energy 2|p|²/m is 0.35 eV, as a mean over polarisations. The first transition at that point whose mean Kane energy is 1 eV or more lies 1.17 eV higher.", "Some polarisation reaches 1 per μm at 1.95 eV, and at 2.41 eV all of them do, a spread of 0.45 eV. The first polarisation lies at 12° from c and the last at 22° from a, 85° apart.", "Up to 9 eV, the mean ε₂, smoothed by 0.1 eV, has a peak of 11 at 5.0 eV.", "Light of 589 nm lies above the direct gap, so the index there is the real part of a complex one, which we haven't tested and which can change fast with the wavelength. The mean index rises by 0.2400 from 656 to 486 nm, for an Abbe number of 8.5, which doesn't count, since the crystal absorbs at or near those wavelengths.", "Sunlight (AM1.5G) offers 29.2 mA/cm² above the band gap of 1.49 eV, of which a film 500 nm thick on a mirror, with no reflection at its front, absorbs 13.7 by direct transitions. With only the radiative loss of a perfect absorber with that gap, a film's efficiency would be 14.8%. With so indirect a gap a real film also absorbs with a phonon's help, as silicon does, and could be far more efficient.", "Spin–orbit coupling, which is left out, narrows the least direct gap by 0.09 eV, and may move the onsets by as much.", "The remaining notes are on the crystal's structure and ground state.", "The crystal lies 30 meV per atom above another structure of this formula, one from OQMD in space group R-3m.", "At its size, the gap in r²SCAN is typically 20 to 40% too narrow, by our tests, and can be under half the real one."]}, "run_times": {"this_property": ["HSE06 single point with band energies (8 atoms, 105 k-points, bands at 8 k-points): 14 s on 16 vCPUs (AMD EPYC).", "r²SCAN single point with independent-particle optics (8 atoms, 90 k-points, 45-point k-mesh for the optics, 79 bands, k·p interpolation between the k-points): 46 s on 4 vCPUs (Intel Xeon).", "r²SCAN single point with independent-particle optics (8 atoms, 90 k-points, 1 k-point for the optics, 13 empty bands): 15 s on 4 vCPUs (Intel Xeon).", "Together these used 7.8 vCPU-minutes."]}}